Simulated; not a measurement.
{"material": "amorphous HfO₂", "defect": "interstitial B", "method": "These results are calculated by density functional theory, in the hybrid HSE06 unless a key names another functional. The film is modelled by 6 periodic cells, with no surface, which were chosen from 12 for a low energy and a wide gap. First the learned potential PET-MAD-S 1.6 quenched them from the melt at about 70 K/ps, with springs to keep hot anions from pairing. r²SCAN then aged each by keeping whichever of over 100 local disturbances lowered it, and r²SCAN+rVV10 relaxed it to zero stress. Plain r²SCAN then relaxed its atoms once more. Each site is a random hollow of a cell. The film only relaxes about the defect, and isn't melted or annealed with it, so an impurity that was there during growth may be bonded otherwise. The search can move the defect by a bond or more, and to another place at each charge. Our plane-wave PAW DFT code relaxed each charge at fixed volume and spin, first in r²SCAN (500 eV) from distorted starts and from the neighbouring charges' structures, and then in HSE06 (450 eV) from the best of those, at Γ. Spin–orbit coupling and zero-point motion are left out. Charged cells have Kumagai and Oba's correction, and vertical levels that of Gake et al., both in our own code, with the film's dielectric constants from perturbation theory in r²SCAN, at Γ in one to three of its cells.", "known_error": "In our tests, mostly on vacancies, H and main-group guests in oxides and nitrides, a site's thermodynamic level in HSE06 moved by 0.05 eV in VASP at the same structures (root mean square), by 0.2 in a cell four times as large, and by 0.2 with 60% more starts, which moved a mean of six sites by 0.1. Most hardly moved, and a few by 1 eV or more. Those starts moved HSE06's vertical levels by 0.4 eV, and formation energies in both HSE06 and r²SCAN by 0.2, apart from two sites in Si₃N₄. Where we compared them, HSE06's gaps of such cells lay from about 1.5 eV under measured ones (SiO₂ and AlN) to about 1 over (Nb₂O₅), so whether a level near an edge is in a real film's gap isn't settled.", "check_against_measurements": "In HSE06, eleven vertical levels in amorphous oxides were 0.9 eV from measured absorption, photoemission and detrapping energies (root mean square), which misses our bar of 0.6, though an absorption also has the attraction that these leave out. The error in a change was 1.2 eV, against 2.1 for predicting none. HSE06's thermodynamic levels in two silicate glasses failed against redox potentials in melts: under 80% of pairs were in order, and changes were worse than predicting none. A melt compensates each charge and these cells don't, and the errors follow the defect's charge, by about 1 eV for each unit.", "definitions": "A level is the Fermi level at which two relaxed charges are equal in energy, whatever barrier lies between them. A vertical level keeps the atoms of its first charge, and has no attraction between electron and hole. Each method's edges are its own highest filled and lowest empty levels of the same cell with nothing added. They can be tail states, and they and the film's own traps can lie on the miscoordinated atoms that a fast quench leaves. U is the level at which a charge gains an electron less that at which it loses one. It is given only at sites where every carrier is on or beside the defect, and the spin on the B changes in both steps with no bond between anions made or broken, so its mean needn't be the difference of the mean levels. A carrier counts as spread if under about half of it lies in a sphere of 15 atoms' volume. So small a cell can't hold a shallow, hydrogen-like state. A state with no unpaired electron is spin-restricted. Each method has its own state of each charge, which is the lowest that it found, except that one with a spread carrier has to be 0.7 eV lower to count, and one with a carrier trapped elsewhere 0.5 eV. Charges that weren't tried can be lower, as the film itself can trap further carriers. A bond is any contact within 0.45 Å of the covalent radii's sum that no third atom bridges at over 80°. Formation energies have the Fermi level at the method's own valence edge, and exchange atoms with α-rhombohedral B. They leave out what the glass itself gained, where undoing the defect shows a gain. If the B held all the change, its formal valence would be the charge. An atom's spin or share is that in its Voronoi cell.", "charges_tried": ["+3", "+2", "+1"], "site": "6 of 6", "place_angstrom": [0.71, 8.65, 0.12], "the_host_cells_atoms_by_number_of_bonds_in_r2scan": {"Hf": {"5": 1, "6": 12, "7": 19, "8": 4}, "O": {"2": 3, "3": 42, "4": 25, "5": 2}}, "structure_before_relaxing_made_from_the_r2scan_host": {"lattice_angstrom": [[11.318, 0.218, -0.187], [0.216, 10.967, -0.018], [-0.187, -0.018, 10.689]], "positions_angstrom": {"Hf1": [10.1, 7.27, 6.88], "Hf2": [10.08, 7.34, -0.16], "Hf3": [4.22, 4.71, 1.27], "Hf4": [3.18, 8.56, 7.41], "Hf5": [4.3, 5.72, 5.97], "Hf6": [0.74, 1.91, 9.26], "Hf7": [3.31, 7.65, 10.53], "Hf8": [9.92, 6.94, 3.65], "Hf9": [4.31, 1.42, 3.61], "Hf10": [8.03, 4.73, 6.18], "Hf11": [7.99, 10.23, 10.1], "Hf12": [1.18, 5.61, 9.34], "Hf13": [7.8, 1.91, 4.42], "Hf14": [5.63, 3.45, 8.88], "Hf15": [8.94, 9.8, 5.06], "Hf16": [10.22, 3.78, 3.94], "Hf17": [-0.33, 9.79, 8.67], "Hf18": [8.78, 4.35, 9.51], "Hf19": [6.71, 10.39, 2.45], "Hf20": [6.57, 7.14, 8.35], "Hf21": [2.04, 3.28, 3.38], "Hf22": [1.45, 6.5, 2.17], "Hf23": [1.15, 5.49, 5.66], "Hf24": [7.9, 4.55, 2.11], "Hf25": [3.75, 8.6, 3.21], "Hf26": [6.62, 7.55, 4.53], "Hf27": [10.22, 2.08, 1.03], "Hf28": [1.9, 0.21, 1.03], "Hf29": [3.78, 1.9, 6.77], "Hf30": [4.54, -0.04, 9.56], "Hf31": [0.54, 1.5, 5.99], "Hf32": [6.94, 7.34, 1.05], "Hf33": [6.18, 10.42, 6.59], "Hf34": [1.08, 9.06, 5.13], "Hf35": [10.05, 9.96, 1.89], "Hf36": [8.76, 1.84, 7.6], "O37": [9.69, 5.17, 2.56], "O38": [3.11, 9.21, 5.15], "O39": [9.78, 5.43, 5.28], "O40": [1.72, 8.12, 3.36], "O41": [7.88, 0.41, 6.14], "O42": [3.01, 9.28, 1.21], "O43": [3.91, 9.16, 9.28], "O44": [-0.02, 0.03, 1.91], "O45": [1.46, 3.71, 9.03], "O46": [4.67, 6.93, 7.61], "O47": [5.22, 1.12, 5.49], "O48": [6.82, 5.11, 8.75], "O49": [8.09, 9.11, 1.48], "O50": [5.84, 8.35, 2.53], "O51": [0.67, 3.43, 5.29], "O52": [7.43, 2.56, 8.99], "O53": [6.85, 9.63, 4.55], "O54": [2.89, 4.73, 4.82], "O55": [10.83, 1.2, 7.48], "O56": [6.56, 8.44, 6.69], "O57": [8.64, 3.49, 0.59], "O58": [6.64, 10.46, 8.54], "O59": [4.18, 3.32, 2.84], "O60": [8.41, 6.46, 7.53], "O61": [6.31, 1.42, 3.07], "O62": [10.65, 7.96, 8.67], "O63": [4.65, 7.15, 4.48], "O64": [10.56, 7.67, 1.81], "O65": [8.84, 0.55, 0.82], "O66": [4.28, 10.51, 7.26], "O67": [7.81, 4.04, 4.18], "O68": [8.43, 6.07, 0.42], "O69": [6.09, 5.48, 1.71], "O70": [6.28, 10.68, 0.41], "O71": [13.85, 1.58, 2.38], "O72": [8.97, 2.56, 2.78], "O73": [8.68, 7.77, 5.19], "O74": [9.27, 3.87, 7.57], "O75": [4.69, 10.48, 3.01], "O76": [0.48, 5.53, 3.71], "O77": [0.31, 5.68, 7.47], "O78": [3.1, 5.57, 10.33], "O79": [8.67, 10.98, 3.39], "O80": [-0.68, 5.29, -0.74], "O81": [1.95, 1.55, 7.47], "O82": [4.43, 3.86, 7.11], "O83": [10.03, 2.55, 9.59], "O84": [2.17, 4.61, 1.87], "O85": [4.95, 3.51, 10.67], "O86": [4.87, 1.65, 8.45], "O87": [10.4, 9.15, 3.78], "O88": [9.76, 2.22, 5.3], "O89": [2.78, 1.97, 4.98], "O90": [3.51, 6.84, 1.9], "O91": [2.57, 6.8, 6.28], "O92": [0.65, 10.94, 4.84], "O93": [10.21, 9.42, -0.15], "O94": [1.0, 6.91, 0.3], "O95": [5.38, 7.29, 10.3], "O96": [8.98, 0.03, 8.69], "O97": [7.32, 2.83, 6.29], "O98": [11.37, 7.46, 5.24], "O99": [12.01, 2.19, 11.05], "O100": [2.2, 7.41, 8.86], "O101": [10.13, 9.39, 6.61], "O102": [0.15, 2.76, 2.81], "O103": [7.8, 8.15, 9.74], "O104": [3.03, 0.9, 10.38], "O105": [7.86, 6.76, 3.06], "O106": [1.33, 9.34, 7.2], "O107": [0.72, -0.22, 9.83], "O108": [6.39, 5.84, 5.77], "B109": [0.71, 8.65, 0.12]}}, "gap_in_hse06_ev": 5.61, "gap_in_r2scan_ev": 4.49, "levels": [{"charges": "+3/+2", "above_valence_edge_in_hse06_ev": 4.16, "below_conduction_edge_in_hse06_ev": 1.45, "above_valence_edge_in_r2scan_ev": 3.41, "notes_on_hse06": ["Here a carrier lies mainly on the film's atoms beyond the defect's first neighbours at charge +2, in a trap that the film has anyway or that the defect made."]}, {"charges": "+2/+1", "above_valence_edge_in_hse06_ev": 4.04, "below_conduction_edge_in_hse06_ev": 1.58, "above_valence_edge_in_r2scan_ev": 3.28, "notes_on_hse06": ["Here a carrier lies mainly on the film's atoms beyond the defect's first neighbours at charge +2 and +1, in a trap that the film has anyway or that the defect made."]}, {"charges": "+3/+1", "above_valence_edge_in_hse06_ev": 4.1, "below_conduction_edge_in_hse06_ev": 1.51, "above_valence_edge_in_r2scan_ev": 3.34, "notes_on_hse06": ["Here a carrier lies mainly on the film's atoms beyond the defect's first neighbours at charge +1, in a trap that the film has anyway or that the defect made."]}], "states_in_hse06": [{"charge": "+3", "unpaired_electrons": 0, "lowest_of_the_charges_tried_at_fermi_levels": "below 4.10 eV", "formation_energy_in_r2scan_ev": -7.28, "correction_included_in_hse06_ev": 0.99, "bonds_of_the_added_B": "O at 1.34, O at 1.37, O at 1.38 Å", "unpaired_electrons_tried_in_either_method": [0], "starts": {"HSE06": 1, "r²SCAN": 10}, "largest_force_ev_per_angstrom": 0.045, "relaxed_positions_of_atoms_that_moved_over_0.15_angstrom": {"Hf17": [-0.31, 9.79, 8.37], "Hf27": [10.06, 2.25, 0.93], "Hf28": [2.12, 0.15, 1.07], "Hf29": [3.68, 2.47, 6.62], "Hf30": [4.47, 0.04, 9.38], "Hf35": [9.87, 9.88, 2.07], "O42": [3.17, 9.24, 1.24], "O44": [0.3, -0.92, 1.68], "O45": [1.47, 3.74, 9.39], "O46": [4.73, 7.11, 7.59], "O47": [5.06, 1.3, 5.57], "O54": [2.97, 4.37, 5.38], "O55": [10.96, 1.14, 7.54], "O56": [6.74, 8.56, 6.75], "O57": [8.54, 3.6, 0.51], "O58": [6.61, 10.67, 8.53], "O59": [4.11, 3.39, 3.01], "O60": [8.47, 6.34, 7.63], "O65": [9.03, 0.54, 0.84], "O66": [4.31, 10.34, 7.3], "O71": [13.88, 1.7, 2.24], "O76": [0.65, 5.42, 3.74], "O81": [1.95, 1.89, 7.43], "O82": [4.63, 4.14, 7.33], "O83": [10.1, 2.72, 9.58], "O85": [4.9, 3.39, 10.77], "O86": [4.65, 1.78, 8.29], "O89": [2.61, 1.81, 4.91], "O99": [11.72, 1.56, 11.0], "O103": [7.87, 8.28, 9.68], "O104": [2.72, 0.89, 10.09], "O107": [0.7, -1.01, 10.08], "B109": [0.24, 9.71, 0.37]}}, {"charge": "+2", "unpaired_electrons": 1, "carriers": "some trapped elsewhere in the film", "formation_energy_in_r2scan_ev": -3.87, "correction_included_in_hse06_ev": 0.56, "bonds_of_the_added_B": "O at 1.34, O at 1.36, O at 1.38 Å", "atoms_with_most_spin": [{"atom": "Hf15", "spin": 0.21, "from_the_added_atom_angstrom": 5.5, "bonds": "O at 2.02, O at 2.06, O at 2.08, O at 2.09, O at 2.09, O at 2.19 Å"}, {"atom": "Hf35", "spin": 0.13, "from_the_added_atom_angstrom": 2.6, "bonds": "O at 2.03, O at 2.08, O at 2.10, O at 2.13, O at 2.19, O at 2.20, O at 2.23 Å"}, {"atom": "Hf8", "spin": 0.11, "from_the_added_atom_angstrom": 4.9, "bonds": "O at 2.04, O at 2.08, O at 2.10, O at 2.15, O at 2.22, O at 2.25, O at 2.34, O at 2.71 Å"}], "other_minima": [{"uncorrected_energy_over_this_in_hse06_ev": 0.82, "unpaired_electrons": 1, "carriers": "on or beside the defect"}], "unpaired_electrons_tried_in_either_method": [1], "starts": {"HSE06": 3, "r²SCAN": 21}, "largest_force_ev_per_angstrom": 0.017, "relaxed_positions_of_atoms_that_moved_over_0.15_angstrom": {"Hf5": [4.35, 5.81, 6.1], "Hf17": [-0.33, 9.77, 8.36], "Hf27": [10.04, 2.23, 0.93], "Hf28": [2.09, 0.13, 1.08], "Hf29": [3.67, 2.49, 6.61], "Hf30": [4.46, 0.05, 9.38], "Hf35": [9.79, 9.82, 2.1], "O42": [3.15, 9.21, 1.25], "O44": [0.25, -0.92, 1.69], "O45": [1.45, 3.74, 9.38], "O46": [4.71, 7.11, 7.63], "O47": [5.04, 1.31, 5.56], "O49": [7.97, 9.2, 1.31], "O53": [6.67, 9.7, 4.6], "O54": [2.99, 4.36, 5.45], "O55": [10.96, 1.13, 7.55], "O56": [6.7, 8.56, 6.75], "O57": [8.56, 3.62, 0.51], "O58": [6.59, 10.67, 8.53], "O59": [4.09, 3.41, 3.01], "O60": [8.5, 6.31, 7.65], "O64": [10.35, 7.71, 1.85], "O65": [9.0, 0.54, 0.83], "O66": [4.29, 10.34, 7.3], "O70": [6.19, 10.83, 0.36], "O71": [13.86, 1.7, 2.23], "O76": [0.78, 5.31, 3.73], "O81": [1.95, 1.88, 7.44], "O82": [4.66, 4.14, 7.34], "O83": [10.11, 2.71, 9.59], "O85": [4.88, 3.35, 10.74], "O86": [4.65, 1.78, 8.28], "O87": [10.46, 9.21, 3.91], "O89": [2.6, 1.86, 4.9], "O99": [11.72, 1.57, 11.02], "O103": [7.89, 8.28, 9.6], "O104": [2.7, 0.87, 10.1], "O107": [0.65, -0.99, 10.09], "O108": [6.45, 5.95, 5.92], "B109": [0.2, 9.72, 0.38]}}, {"charge": "+1", "unpaired_electrons": 0, "carriers": "some trapped elsewhere in the film", "lowest_of_the_charges_tried_at_fermi_levels": "above 4.10 eV", "formation_energy_in_r2scan_ev": -0.59, "correction_included_in_hse06_ev": 0.31, "bonds_of_the_added_B": "O at 1.35, O at 1.36, O at 1.38 Å", "trapped_pairs": [{"what": "a pair of electrons", "mainly_on": [{"atom": "Hf15", "share": 0.17, "from_the_added_atom_angstrom": 5.5, "bonds": "O at 2.05, O at 2.06, O at 2.09, O at 2.10, O at 2.12, O at 2.24 Å"}, {"atom": "Hf8", "share": 0.14, "from_the_added_atom_angstrom": 4.8, "bonds": "O at 2.03, O at 2.10, O at 2.11, O at 2.14, O at 2.27, O at 2.33, O at 2.33 Å"}, {"atom": "Hf35", "share": 0.11, "from_the_added_atom_angstrom": 2.6, "bonds": "O at 2.04, O at 2.09, O at 2.11, O at 2.17, O at 2.18, O at 2.23, O at 2.25 Å"}]}], "other_minima": [{"uncorrected_energy_over_this_in_hse06_ev": 0.9, "unpaired_electrons": 0, "carriers": "on or beside the defect"}], "unpaired_electrons_tried_in_either_method": [0, 2], "starts": {"HSE06": 2, "r²SCAN": 38}, "largest_force_ev_per_angstrom": 0.038, "relaxed_positions_of_atoms_that_moved_over_0.15_angstrom": {"Hf5": [4.38, 5.83, 6.11], "Hf8": [9.71, 7.05, 3.65], "Hf11": [7.88, 10.33, 10.04], "Hf15": [8.82, 9.72, 4.99], "Hf17": [-0.34, 9.77, 8.35], "Hf18": [8.81, 4.41, 9.37], "Hf27": [10.03, 2.23, 0.93], "Hf28": [2.08, 0.11, 1.08], "Hf29": [3.67, 2.51, 6.6], "Hf30": [4.46, 0.06, 9.4], "Hf33": [6.1, 10.55, 6.55], "Hf35": [9.74, 9.79, 2.1], "O42": [3.14, 9.2, 1.25], "O44": [0.24, -0.92, 1.7], "O45": [1.44, 3.74, 9.38], "O46": [4.7, 7.11, 7.64], "O47": [5.03, 1.33, 5.56], "O49": [7.93, 9.21, 1.22], "O53": [6.61, 9.76, 4.62], "O54": [3.01, 4.37, 5.47], "O55": [10.96, 1.14, 7.55], "O56": [6.68, 8.58, 6.77], "O57": [8.57, 3.63, 0.5], "O58": [6.59, 10.7, 8.52], "O59": [4.08, 3.41, 2.99], "O60": [8.53, 6.29, 7.69], "O64": [10.32, 7.72, 1.83], "O66": [4.28, 10.36, 7.3], "O70": [6.17, 10.85, 0.35], "O71": [13.86, 1.68, 2.22], "O73": [8.64, 7.66, 5.36], "O76": [0.87, 5.26, 3.71], "O81": [1.95, 1.9, 7.44], "O82": [4.68, 4.15, 7.33], "O83": [10.11, 2.71, 9.59], "O84": [2.15, 4.5, 1.71], "O85": [4.86, 3.32, 10.72], "O86": [4.64, 1.78, 8.27], "O87": [10.5, 9.24, 3.91], "O89": [2.6, 1.88, 4.89], "O92": [0.79, 10.91, 4.78], "O99": [11.71, 1.58, 11.02], "O103": [7.92, 8.3, 9.53], "O104": [2.68, 0.87, 10.1], "O105": [7.7, 6.56, 3.1], "O107": [0.64, -0.99, 10.09], "O108": [6.47, 5.98, 5.96], "B109": [0.18, 9.73, 0.39]}}]}